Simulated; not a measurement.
{"formula": "Ba2ZrS4", "space_group": "I4/mmm", "property": "dielectric response", "method": {"name": "r²SCAN perturbation theory for the field, and r²SCAN+rVV10 finite displacements for the vibrations, at 0 K", "program": "dft", "known_error": "In our tests against measurements, in r²SCAN, electronic permittivities over 5, in transition metals' compounds, were typically 16% too high (12 crystals), and static ones from 20 to 40 were 16% off (20, mostly measured at room temperature)."}, "notes": ["In our tests on crystals that have gaps under 1.5 eV and no Pb or Bi, the electronic permittivity was up to 40% off.", "The indices and the reflectance, at normal incidence, hold well below the gap and above the vibrations, and the polarisability is by Clausius and Mossotti's relation. A single permittivity is a mean over directions, and the single index and the reflectance follow from the mean electronic permittivity. The principal indices are listed lowest first, and the birefringence is their spread.", "Tensors have x along a and y in the plane of a and b, and a Born tensor is that of the atom at its site's listed position, with a row for each direction of the field. An element's sites are numbered in the structure's order.", "The listed frequencies are harmonic, at Γ and transverse, with each degenerate set given once. Stability away from Γ wasn't calculated."], "caution": "The crystal's structure or ground state is in some doubt; see the notes after the results.", "structure": {"cell": {"a": 4.96, "c": 15.76}, "sites": [["Ba", "4e", 0, 0, 0.3582], ["Zr", "2a", 0, 0, 0], ["S", "4c", 0, 0.5, 0], ["S", "4e", 0, 0, 0.1636]], "relaxed_in": "r²SCAN+rVV10", "starting_structure": "a calculated one from the Materials Project"}, "values": {"static_permittivity": 36.6, "electronic_permittivity": 6.43, "ionic_permittivity": 30.2, "refractive_index": 2.54, "principal_refractive_indices": [2.444, 2.58, 2.58], "birefringence": 0.136, "reflectance_below_the_gap": 0.189, "electronic_polarisability_Å3_per_formula_unit": 29.8, "static_permittivity_tensor": [[46.4, 0, 0], [0, 46.4, 0], [0, 0, 17.1]], "electronic_permittivity_tensor": [[6.66, 0, 0], [0, 6.66, 0], [0, 0, 5.97]], "born_charges_e": [{"site": "Ba", "mean": 2.7, "tensor": [[2.55, 0, 0], [0, 2.55, 0], [0, 0, 3.01]]}, {"site": "Zr", "mean": 6.92, "tensor": [[7.75, 0, 0], [0, 7.75, 0], [0, 0, 5.27]]}, {"site": "S1", "mean": -3.28, "tensor": [[-2.28, 0, 0], [0, -6.04, 0], [0, 0, -1.52]]}, {"site": "S2", "mean": -2.88, "tensor": [[-2.26, 0, 0], [0, -2.26, 0], [0, 0, -4.13]]}], "infrared_active_frequencies_cm-1": [60, 93, 123, 127, 169, 267, 367], "permittivity_that_each_adds": [10.1, 7.87, 7.09, 0.62, 2.12, 0.96, 1.41], "other_optical_frequencies_cm-1": [58, 115, 130, 146, 316], "highest_polar_longitudinal_frequency_cm-1": 439}, "ground_state": {"method": "r²SCAN+rVV10", "program": "dft", "energy_above_hull_meV_per_atom": 0, "magnetic_order": "none"}, "notes_on_the_results": {"notes": ["Of the 30.2 that the ions add to the mean permittivity, 10.1 comes from the vibration at 60 cm⁻¹ (kinetic energy 61% S and 29% Ba), 7.87 from that at 93 cm⁻¹ (60% Zr and 33% S) and 7.09 from that at 123 cm⁻¹ (89% S). The polar vibrations' mean frequency, weighted by what each adds and taken over inverse squares, is 83 cm⁻¹.", "The lowest optical vibration's kinetic energy is 100% Ba, and the highest one's 91% S.", "The structure's symmetry forbids piezoelectricity.", "The remaining notes are on the crystal's structure and ground state.", "At its size, the gap in r²SCAN+rVV10 is typically 20 to 40% too narrow, by our tests, and can be under half the real one."]}, "run_times": {"this_property": ["r²SCAN+rVV10 finite-difference Γ-point phonons with their ground state, 2 runs (7 atoms): 1.8 min (147 k-points) and 4.3 min (512 k-points) on 16 vCPUs.", "r²SCAN DFPT permittivity and Born charges with their ground state (7 atoms, 147 k-points, 1,728-point k-mesh for the field's response in a reduced basis): 2.6 min on 16 vCPUs (AMD EPYC).", "Together these used 2.3 vCPU-hours."]}}